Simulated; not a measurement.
{"formula": "Mn(N2H4)(SO4)", "space_group": "Pccn", "property": "magnetocrystalline anisotropy and orbital moments", "method": {"name": "r²SCAN with spin–orbit coupling, in the projected form, by second variation, without the spins' canting", "program": "dft", "known_error": "On insulators with first-row d³ or high-spin d⁵ ions in our tests, it missed the measured anisotropy by up to 0.35 meV per magnetic atom. On eight of those in the DFT code, second variation missed by up to 0.13 meV, which was half of that crystal's measured value, and gave the wrong sign for one with a tiny anisotropy. r²SCAN has no unique form for spins that can tilt. On 60 random magnets with small cells, in the DFT code but with older PAW data and coarser k-meshes, the spin–orbit part in its multicollinear form, which we trust less, differed from the projected form's by a median of 21%, and had the other sign for 6."}, "notes": ["In the calculated order, spins are opposed in all of the Mn–Mn pairs at 5.07 Å and in none at 5.54 Å. The real crystal's pattern can be another.", "The anisotropy is for 0 K, and includes the dipolar energy.", "The remaining notes are on the crystal's structure and ground state.", "r²SCAN can choose the wrong magnetic order, or give one to a crystal that really has none."], "caution": "Some of these results are doubtful; see the notes after them.", "values": {"anisotropy_constant_MJ_per_m3": 0.0029, "anisotropy_energy_meV_per_magnetic_atom": 0.002, "easy_axis": "a", "hard_axis": "b", "direction_is_clear_of_the_known_error": false}, "structure": {"cell": {"a": 6.387, "b": 7.873, "c": 9.046}, "sites": [["Mn", "4a", 0, 0, 0], ["N", "8e", 0.2328, 0.6582, 0.0784], ["H", "8e", 0.1062, 0.6394, 0.0118], ["H", "8e", 0.1865, 0.6254, 0.1823], ["S", "4c", 0.25, 0.25, 0.2405], ["O", "8e", 0.0636, 0.2183, 0.1462], ["O", "8e", 0.2127, 0.0984, 0.8334]], "relaxed_in": "r²SCAN", "starting_structure": "a measured one from the Crystallography Open Database"}, "ground_state": {"method": "r²SCAN", "program": "dft", "energy_above_hull_meV_per_atom": 117, "magnetic_order": "antiferromagnetic"}, "notes_on_the_results": {"notes": ["Spin–orbit coupling is added to the collinear state by second variation. In r²SCAN the spin moments within atomic spheres are Mn ±4.25 μB. Without spin–orbit coupling, and on a rough k-mesh, the gap is about 3.3 eV.", "The easiest direction comes out as a. Spins along c cost 0.0020 meV per magnetic atom more, and along b, the hardest, 0.0358. The barrier between the first two is K = 0.0029 MJ/m³. K is less than semilocal functionals usually miss by in an insulator, so which direction is easier isn't settled.", "In meV per magnetic atom, the energy along c less that along a is made of +0.0127 from spin–orbit coupling in second variation and −0.0106 from the dipolar fields between the atoms (without a sample's shape). Half the change in each element's spin–orbit energy is Mn +0.0094, N −0.0001, H +0.0000, S +0.0008, O +0.0026. That splits what two elements cause together equally between them, and would add up to the first part if second order were exact.", "Orbital moments projected on orthogonalised (Löwdin) atomic orbitals are all under 0.002 μB.", "The dipolar part is summed over the spin density of the run without spin–orbit coupling. It leaves out each atom's field on itself, taking an atom to be all the points that lie nearest to it. With touching spheres as the atoms, it would be −0.0116 meV per magnetic atom, in place of −0.0106.", "In its projected form, r²SCAN sees the spin density only along the direction that is being tested, so a tilt of the spins away from that direction has no exchange field. Symmetry lets the spins cant when they lie along some of these directions. The projected form leaves out the energy of that canting, which can exceed the whole anisotropy, and reverse its sign. Second variation in the multicollinear form, which includes canting but can also give an ion a false anisotropy, above all one of spin ½, would make the whole energy along c less that along a +0.0301 meV per magnetic atom, in place of +0.0020.", "The finest k-mesh has 192 points, with a smearing of 0.05 eV. The directions are compared by their free energies at that smearing. The PAW data and the cutoff, of 594 eV, are the defaults of the DFT code.", "The remaining notes are on the crystal's structure and ground state.", "Without a U, the gap in r²SCAN of a compound with moments on an open d shell can be several times too narrow."]}, "run_times": {"this_property": ["r²SCAN single point (48 atoms, 24 k-points, spin-polarised): 16 s on 8 vCPUs (Intel Xeon).", "NumPy and SciPy, dipolar sum over the spin density: 32 s on 8 vCPUs (Intel Xeon).", "r²SCAN single point with force-theorem magnetic anisotropy, continued from the converged state, 3 runs (48 atoms, 24 k-points, spin-polarised): from 46 s to 3.2 min (192-point k-mesh for the non-self-consistent bands) on 8 vCPUs (Intel Xeon), summing to 6.3 min.", "Together these used 57 vCPU-minutes."]}}